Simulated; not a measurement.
{"formula": "CaCoSnO4", "space_group": "Imma", "property": "Bader charges", "method": {"name": "r²SCAN+U (U = 2.3 eV on Co), with Bader's analysis of the density", "program": "our DFT code", "known_error": "In our tests on over 100 crystals, our DFT code's and VASP's mean charges of an element differed by 0.01 e in the median, and by about 0.3 e at most, in perchlorates, where our DFT code's match a calculation with all the electrons."}, "notes": ["A Bader charge is not an oxidation state: in a salt it's usually smaller, and in an alloy it also counts how the atoms share the space.", "Our own script averages the atoms' charges, and gives any maximum of the density on a bond between two like atoms of a non-metal or metalloid to those atoms.", "The values leave out spin–orbit coupling.", "The remaining notes are on the crystal's structure and ground state.", "In our tests on oxides, the gap in r²SCAN with a U missed measured ones by 0.5 eV on average, and was about as often too wide as too narrow.", "r²SCAN+U can choose the wrong magnetic order, or give one to a crystal that really has none."], "structure": {"cell": {"a": 6.32, "b": 6.333, "c": 9.224}, "sites": [["Ca", "4e", 0, 0.25, 0.6359], ["Co", "4c", 0.25, 0.25, 0.25], ["Sn", "4a", 0, 0, 0], ["O", "8h", 0, 0.0285, 0.2211], ["O", "8i", 0.2182, 0.25, 0.0076]], "relaxed_in": "r²SCAN+U (U = 2.3 eV on Co)", "starting_structure": "a calculated one from the Alexandria database"}, "values": {"mean_charges_e": {"Ca": 1.58, "Co": 1.38, "Sn": 2.51, "O": -1.37}, "mean_basin_volumes_Å3": {"Ca": 13.5, "Co": 10.2, "Sn": 10.1, "O": 14.6}}, "ground_state": {"method": "r²SCAN+U", "program": "our DFT code", "energy_above_hull_meV_per_atom": 57, "magnetic_order": "antiferromagnetic"}, "run_times": {"this_property": ["Our DFT code, r²SCAN+U single point with Bader charges (28 atoms, 100 k-points, spin-polarised): 30 s on 16 vCPUs (AMD EPYC)."]}}